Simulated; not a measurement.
{"material": "amorphous Fe₆₈B₂₃Cr₉", "nominal_atomic_percent": {"B": 23.0, "Cr": 9.0, "Fe": 68.0}, "how_its_cells_were_made": "The learned potential PET-OMat-S 1.0 cooled 4 melts of about 100 atoms (starting temperature 2400 to 2800 K) at 65 to 76 K/ps, with its pressure corrected to DFT's, to 45% of their starting temperature, and then to 300 K in a few ps. VASP, in r²SCAN at one k-point, with collinear spin from a ferromagnetic start, then relaxed each glass's atoms and volume at 0 K. So fast a quench leaves more disorder than a real glass has, and the composition may really crystallise or unmix.", "cell": "Number 2 of 4. One cell's values scatter about the glass's.", "atoms_in_the_cell": {"B": 24, "Cr": 9, "Fe": 70}, "structure": {"method": "A learned potential's quench, relaxed in r²SCAN by VASP.", "cubic_cell_side_angstrom": 10.236, "positions_angstrom": {"B": [[9.56, 1.07, 7.34], [4.91, 2.62, 0.02], [10.21, 5.81, 4.02], [3.88, 10.22, 5.88], [5.59, 3.38, 1.51], [8.16, 6.12, 1.0], [6.08, 9.7, 2.23], [1.78, 3.12, 5.69], [6.71, 9.49, 6.12], [2.6, 8.79, 8.29], [1.09, 0.81, 1.14], [3.41, 4.69, 3.24], [1.89, 3.09, 9.38], [8.82, 1.93, 3.94], [0.84, 5.76, 8.04], [2.99, 7.92, 2.46], [4.12, 5.36, 8.47], [9.14, 9.18, 2.95], [6.55, 4.46, 4.47], [3.69, 9.58, 9.48], [0.99, 8.87, 5.0], [8.83, 2.99, 9.62], [10.2, 8.19, 10.22], [6.99, 4.63, 1.28]], "Cr": [[4.74, 8.8, 7.73], [7.04, 9.26, 8.24], [7.42, 0.14, 0.43], [9.13, 4.26, 1.11], [4.51, 6.47, 6.48], [0.24, 1.5, 9.43], [8.83, 6.23, 7.69], [1.17, 2.99, 1.21], [1.56, 9.61, 9.91]], "Fe": [[7.83, 1.34, 8.6], [8.16, 7.71, 9.89], [3.47, 3.58, 1.35], [8.5, 5.7, 5.35], [8.04, 5.51, 3.05], [1.94, 5.12, 4.85], [1.97, 0.79, 5.05], [3.88, 7.33, 9.79], [5.43, 5.03, 2.71], [0.68, 6.88, 6.07], [4.72, 2.81, 3.44], [2.66, 6.76, 7.87], [9.7, 10.19, 4.67], [7.23, 3.01, 2.89], [5.14, 7.99, 2.76], [2.33, 5.18, 9.81], [9.1, 1.91, 1.26], [6.07, 6.65, 8.65], [9.65, 9.74, 1.1], [5.28, 0.8, 9.3], [1.72, 7.42, 0.88], [9.32, 9.66, 8.88], [1.41, 5.21, 2.3], [7.27, 8.98, 4.24], [2.97, 1.43, 10.21], [3.21, 9.27, 3.98], [9.78, 7.11, 2.02], [10.17, 2.1, 5.55], [3.72, 6.62, 4.1], [8.19, 3.43, 5.1], [6.09, 2.98, 8.16], [7.83, 0.56, 2.84], [3.77, 3.19, 8.65], [3.66, 2.28, 6.09], [2.65, 8.47, 6.17], [0.17, 4.08, 8.94], [7.02, 2.67, 0.26], [5.54, 0.8, 6.87], [10.1, 6.11, 10.03], [2.2, 3.06, 3.7], [5.33, 0.52, 4.15], [5.31, 1.27, 1.58], [1.37, 2.23, 7.49], [5.17, 4.74, 10.09], [8.99, 8.77, 6.54], [1.19, 9.37, 2.66], [0.64, 7.84, 8.34], [3.11, 0.55, 7.75], [7.6, 8.2, 2.01], [6.92, 7.47, 6.49], [6.14, 6.59, 0.97], [2.41, 4.47, 7.25], [6.56, 4.94, 6.74], [6.29, 6.54, 4.39], [5.7, 8.8, 0.11], [0.89, 9.94, 7.05], [8.65, 3.21, 7.45], [0.35, 1.39, 3.03], [1.49, 7.27, 3.73], [0.14, 4.45, 6.28], [9.32, 7.74, 4.34], [9.94, 3.78, 3.4], [5.03, 8.52, 5.25], [7.84, 0.96, 5.9], [6.05, 2.71, 5.61], [4.47, 4.49, 5.15], [3.59, 6.11, 1.63], [3.76, 9.51, 1.39], [2.87, 1.16, 2.54], [7.67, 4.94, 9.42]]}}, "density": {"method": "The volume that VASP's r²SCAN gave after the learned potential's quench.", "known_error": "Against 31 measured amorphous metals it was 3% high on average, and its root-mean-square error in a change was 9%.", "g_per_cm3": 7.18}}